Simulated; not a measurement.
{"formula": "Rb2AgCrCl6", "space_group": "P-3m1", "property": "refractive index and optical absorption", "method": {"name": "r²SCAN+U+rVV10 by independent particles, moved to HSE06's gap, without excitons, local fields, phonons or spin–orbit coupling", "program": "dft", "known_error": "We have no test on magnets, and in our tests on 54 other crystals with direct gaps over 1.2 eV, it missed the refractive index measured below the gap by 3% on average."}, "notes": ["In a magnet one shift for all transitions is crude, and those within an ion's own shell, which colour many such crystals, are missing.", "The onsets share the error of HSE06's gap. In our tests on 44 magnetic insulators of 3d metals, HSE06 missed the measured gap, mostly an edge of absorption, by 0.7 eV on average, and was usually too wide.", "The remaining notes are on the crystal's structure and ground state.", "In our tests on five chlorides and bromides, the gap in r²SCAN with a U was up to 1.5 eV too narrow.", "r²SCAN+U+rVV10 can choose the wrong magnetic order, or give one to a crystal that really has none."], "caution": "Some of these results are doubtful; see the notes after them.", "values": {"refractive_index_at_long_wavelengths": 1.78, "electronic_permittivity": 3.17, "refractive_index_at_589_nm": 1.82, "refractive_index_at_589_nm_by_polarisation": {"across c": 1.81, "along c": 1.85}, "birefringence_at_long_wavelengths": 0.034, "birefringence_at_589_nm": 0.041, "abbe_number": 24, "onset_of_direct_absorption_at_1_per_μm_eV": 3.23, "onset_above_band_gap_eV": 0.1, "onset_of_direct_absorption_at_10_per_μm_eV": 4.54, "direct_absorption_at_589_nm_per_μm": 0, "efficiency_of_an_ideal_solar_cell_0.5_μm_thick_by_direct_absorption_percent": 2.0}, "structure": {"cell": {"a": 6.931, "c": 6.403}, "sites": [["Rb", "2d", "1/3", "2/3", 0.2772], ["Ag", "1a", 0, 0, 0], ["Cr", "1b", 0, 0, 0.5], ["Cl", "6i", 0.1629, 0.8371, 0.7107]], "relaxed_in": "r²SCAN+U+rVV10 (U = 1 eV on Cr)", "starting_structure": "a calculated one, made by putting other elements into a structure from the Materials Project or the Crystallography Open Database and relaxing it with the learned potential PET-OMat"}, "ground_state": {"method": "r²SCAN+U+rVV10", "program": "dft", "energy_above_hull_meV_per_atom": 16, "magnetic_order": "antiferromagnetic"}, "notes_on_the_results": {"notes": ["Every transition is moved up by 1.21 eV, which makes the least direct gap 3.13 eV, as in HSE06. That is also its band gap.", "The transition across r²SCAN+U+rVV10's least direct gap is forbidden or nearly so: its Kane energy 2|p|²/m is under 0.01 eV. No transition at that point up to 3.0 eV higher has a mean Kane energy of 1 eV.", "Some polarisation reaches 1 per μm at 3.17 eV, and at 3.26 eV all of them do, a spread of 0.09 eV. By axis, it is first reached at 3.22 eV across c and 3.23 eV along c.", "Up to 10 eV, the mean ε₂, smoothed by 0.1 eV, has 5 peaks, of which the lowest in energy and the most prominent are 0.42 at 3.4 eV, 1.8 at 4.7 eV, 2.5 at 6.8 eV and 2.7 at 7.9 eV.", "Sunlight (AM1.5G) offers 1.2 mA/cm² above the band gap of 3.13 eV, of which a film 500 nm thick on a mirror, with no reflection at its front, absorbs 0.8. With only the radiative loss of a perfect absorber with that gap, a film's efficiency would be 2.0%.", "The order of its spins splits polarisations that the given structure makes alike, so the spread of the onsets is unsure, and the birefringence may owe something to that order."]}, "run_times": {"this_property": ["HSE06 single point with band energies (20 atoms, 18 k-points, bands at 6 k-points, spin-polarised): 3.5 min on 16 vCPUs (Intel Xeon).", "r²SCAN+U+rVV10 single point with independent-particle optics (20 atoms, 108 k-points, 199 bands, k·p interpolation between the k-points, spin-polarised): 4.2 min on 16 vCPUs (Intel Xeon).", "r²SCAN+U+rVV10 single point with independent-particle optics (20 atoms, 108 k-points, 1 k-point for the optics, 46 empty bands, spin-polarised): 79 s on 16 vCPUs (Intel Xeon).", "Together these used 2.4 vCPU-hours."]}}